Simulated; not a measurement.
{"formula": "LiNi4Cd", "space_group": "F-43m", "property": "magnetic ground state among collinear orders", "method": {"name": "r²SCAN", "program": "dft", "known_error": "On metals of V to Ni other than oxides and halides in our tests, it told rightly whether a magnet has a net moment or is an antiferromagnet in 82 of 96, made strong magnets' net moments 14% too large on average, and gave moments to 13 of 22 that have no magnetic order."}, "notes": ["The moments are spins alone, and a site's is that within a sphere whose radius is about 0.4 of its atom's shortest bond.", "Moments that are too large can reverse the polarisation's sign, as they do in iron.", "In our tests r²SCAN made most magnetic metals' net moments too large, a few by over half. A weak moment can be several times too large, and even a large one may not be real."], "caution": "Some of these results are doubtful; see the notes after them.", "structure": {"cell": {"a": 6.716}, "sites": [["Li", "4a", 0, 0, 0], ["Ni", "16e", 0.6253, 0.6253, 0.6253], ["Cd", "4c", 0.25, 0.25, 0.25]], "relaxed_in": "r²SCAN", "starting_structure": "a calculated one from the Alexandria database"}, "values": {"magnetic_order": "ferromagnetic", "kind_of_order_is_decided_in_this_method": true, "net_moment_μB_per_formula_unit": 1.7, "magnetisation_T": 0.26, "site_moments_μB": {"Ni": 0.48}, "spin_polarisation_at_fermi_level_percent": -37, "list_of_orders": [{"order": "parallel spins", "energy_meV_per_magnetic_atom": 0}, {"order": "no moments", "energy_meV_per_magnetic_atom": 11.4}]}, "ground_state": {"method": "r²SCAN", "program": "dft", "energy_above_hull_meV_per_atom": 86}, "notes_on_the_results": {"notes": ["By their coarse meshes of k-points, the list's energies can be several meV off.", "The polarisation is averaged over about 0.1 eV, and is negative since it favours the minority spin.", "DFT often gives a metal weak moments that the real one lacks, so this one's may not be real.", "This is the lowest state found from nine collinear starts. The list's distances and energies, per Ni, are from rougher runs with fewer k-points, on the structure relaxed from parallel spins. With the two compared states relaxed and with the full k-points, the best other state lies 7.0 meV per Ni higher."]}}